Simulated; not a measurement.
{"formula": "AgGaTe2", "space_group": "I-42d", "property": "sound speeds, the Debye temperature, and rough estimates of the thermal conductivity", "method": {"name": "Christoffel's equation for sound, starting from the crystal as relaxed in PBE", "program": "dft", "run_in": "PBE", "by_quantity": ["Debye temperature, longitudinal speed of sound, transverse speed of sound: PBE, from the elastic constants"], "in_general": "The elastic constants, from strained cells in the ground state's own method, give the speeds and the Debye temperature. Cahill's model gives the conductivity of a glass, and Slack's formula a rough one for the crystal, with no scattering calculated and the anharmonicity guessed from Poisson's ratio. In our test on 51 measured crystals, with r²SCAN's elastic constants, Slack's was typically off by a factor of 2.6, either way. The ground state's own program gives the stresses. Our own scripts fit the elastic constants to them, and apply the published formulas."}, "values": {"longitudinal_sound_speed_of_a_polycrystal_in_km/s": 3.33, "shear_sound_speed_of_a_polycrystal_in_km/s": 1.72, "Debye_mean_of_the_sound_speeds_in_km/s": 1.91, "highest_sound_speed_in_any_direction_in_km/s": 3.54, "lowest_sound_speed_in_any_direction_in_km/s": 1.34, "acoustic_impedance_of_a_polycrystal_in_MRayl": 18.9, "Debye_temperature_from_the_elastic_constants_in_K": 179, "least_lattice_thermal_conductivity_at_300_K_by_Cahill's_model_in_W/(m_K)": 0.37, "lattice_thermal_conductivity_at_300_K_by_Slack's_formula_in_W/(m_K)": 1.4}, "structure": {"cell": {"a": 6.409, "c": 12.321}, "sites": [["Ag", "4a", 0, 0, 0], ["Ga", "4b", 0, 0, 0.5], ["Te", "8d", 0.2664, 0.25, 0.125]], "relaxed_in": "PBE", "starting_structure": "a measured one from the Crystallography Open Database"}, "notes_on_the_results": {"notes": ["Sound, from the elastic constants by the DFT code's PBE: in a polycrystal 3.33 km/s lengthwise and 1.72 in shear, from a bulk modulus of 40.7 GPa, a shear modulus of 16.8 GPa and a density of 5.68 g/cm³. Its acoustic impedance is 18.9 MRayl.", "The three waves' speeds in km/s are 3.14, 2.02 and 2.00 along a; 3.05, 2.00 and 2.00 along c. Over all directions they range from 1.34 to 3.54.", "Debye temperature: 179 K, from a mean speed of 1.91 km/s, which is over the single crystal's directions and weights the slowest waves most.", "Cahill's model gives 0.37 W/(m K) at 300 K for the conductivity that its lattice would have as a glass, which is roughly the least that it could have.", "Slack's formula gives 1.4 W/(m K) at 300 K, for 8 atoms in the primitive cell and a Grüneisen parameter of 1.90, which is only guessed from Poisson's ratio, 0.32. No scattering of phonons was calculated."]}, "run_times": {"this_calculation": ["PBE relaxation in a fixed cell for the elastic constants, 4 runs (8 atoms, 11×11×11 k-mesh): from 1.9 min to 4.6 min (both of those: 5 steps) on 16 vCPUs (AMD EPYC), summing to 11 min."]}}